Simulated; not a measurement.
{"title": "A matched pair for the selective deposition of Co: CoCp(CO)₂, with SiMe₃(NMe₂) as the inhibitor, on Cu(111) and on SiO₂", "precursor": "CoCp(CO)₂ [dicarbonyl(cyclopentadienyl)cobalt]", "inhibitor": "SiMe₃(NMe₂) [(dimethylamino)trimethylsilane]", "co-reactant": "H₂ [hydrogen]", "series": ["Selective deposition: each precursor, after SiMe₃(NMe₂) [(dimethylamino)trimethylsilane], on two surfaces. The first is bare Cu(111), and the second is amorphous SiO₂ with 4.1 OH per nm²", "Selective deposition: CoCp(CO)₂ [dicarbonyl(cyclopentadienyl)cobalt], after each inhibitor, on two surfaces. The first is bare Cu(111), and the second is amorphous SiO₂ with 4.1 OH per nm²"], "method": "Plane-wave PAW DFT, on periodic slabs. Learned potentials quenched any glass and proposed the poses and paths, and r²SCAN+rVV10 refined the lowest, so it gives the structures, bond lengths and charges. The other functionals' energies are single points on those structures, with hybrids only where the slab has a gap. A lower pose or path may exist, and only a few sorts of first reaction were searched. On a layer those were up to three sorts at what is left of the surface, and one attack on the inhibitor.", "known_errors": "Such calculations failed our test of whether they predict a measured selectivity. A kinetic rule, which we fixed beforehand, turned their energies into a call of growth on one surface, on the other, or with no selectivity. It was right for 22 of 50 published cases (44%), where always saying “no selectivity” is right for 25. Of the 25 selective cases it got 6 and had 3 backwards, and it called 9 of the other 25 selective. Where all the functionals agreed it was right for 19 of 38. On 24 further cases it got 11, as does that same guess. This tests the slabs, the energies and that rule together, and says nothing of any one energy's accuracy. The simpler comparisons of rates that are given here weren't tested themselves, and neither they nor the methods' agreement should be read as a forecast of whether or where a film grows. Each surface is one small, ideal patch, which is taken to stay as it is. A rate is that of the most reactive site that was found, however scarce, so a face with few such sites can seem as reactive as one with many. Steps, grain boundaries, dirt, later reactions, the precursor's decomposition in the gas and the growth of nuclei are left out, so a ratio of first steps' rates isn't a film's selectivity. This method's transition states missed our check against measurements: r²SCAN+rVV10 put 18 of 19, mostly of small molecules on silicon and metals, lower against the gas than experiments do, and was off by 0.38 eV on average (76% of their mean size, or 3.7 decades in a rate at 250 °C), and rev-vdW-DF2 by 0.30 eV (59%). A second check judged r²SCAN+rVV10's mean errors by pass marks that we fixed beforehand. Its measurements are mostly of small molecules, and its desorptions mostly of weakly bound ones, near 200 K. The 55 free-energy barriers to desorption from metals were 22% off, mostly too high, which passes, but is no better than guessing one value for all (rev-vdW-DF2 was 30% off, mostly too low, and misses). Without Au and Ag r²SCAN+rVV10's error is 32%, which would miss. The 31 on bare oxides and graphite were 18% off, which passes (rev-vdW-DF2 was 29% off, and misses). The 20 prefactors of desorption were 1.5 decades off, mostly too high, which only just passes, but is no better than guessing one value for all. The 16 free-energy barriers to a first reaction on metals were 26% off, mostly too low, which misses (rev-vdW-DF2 was 26% off, mostly too low, and misses). The 14 free-energy barriers to a layer's decomposition on metals were 51% off, mostly too high, which misses, and is no better than guessing one value for all (rev-vdW-DF2 was 50% off, and misses). The worst was four times too high, in a perfect layer that left its fragments no free site, and 3 more layers gave no value. The 10 chances that a precursor reacts at a collision were 4.2 decades off, too high in 8, which misses, and is no better than guessing one value for all (rev-vdW-DF2 was 4.0 decades off, too high in 8, and misses). About half of those references are our estimates from the dose that saturates a face, whereas the calculation is for its best site. The 12 chances that H₂ or CH₄ reacts at a collision with a metal were 1.6 decades off, too high in 12, which passes (rev-vdW-DF2 was 1.0 decades off, too high in 10, and passes). The 43 full layers' densities were 27% off, which misses. On metals the outcome was right for 42 of 43 molecules that react on heating, and 18 of 27 that leave whole, which misses. Another 5 of its slowest cases hadn't ended. No rate was checked for a precursor of Mo, Ru or Hf, on a native oxide, or for any precursor on a layer. The SiO₂ slab isn't in its lowest form. The values here count from the slab as it was prepared, unless they say otherwise.", "definitions": "Energies are electronic ones, in eV, with no zero-point term. A binding energy, a top and a reaction energy count from the surface and the molecule apart, and are negative where they lie lower. A reaction's top is its highest saddle, or what stands in for one, and its products may lie higher still. Its barrier is that top above the whole molecule's bound state, as it's given. No barrier was searched between that state and the gas or a path's start, so the desorption barrier is taken as the binding's size. A reaction's values are those of the site where its path was followed, and its product may lie lower at another. A table of the fastest reaction's rates takes each method's own fastest at each temperature. But on a layer each reaction's way in from the gas was followed too, and gives the top where it's the harder step. A layer's loss counts from the intact layer, with any co-reactant apart. It's that of one of the better-held molecules, so a weaker one may go sooner, and the last ones later. A method that has no value for it is given r²SCAN+rVV10's in the fates. Those and the uptakes are a freshly dosed layer's, before any co-reactant. A star marks what is bound to the surface, and ·H a molecule or ligand that has taken up a hydrogen.", "rates": {"about": "Rates are by transition-state theory, from each named method's energies on r²SCAN+rVV10's structures, with a value for each temperature. The spread is the range of the methods' logarithms. rev-vdW-DF2 and optB88-vdW are close kin, so their agreement shows little. Gases are ideal, with their translation, rigid rotation, symmetry number and spin. Calculated vibrations are r²SCAN+rVV10's harmonic ones, of the whole molecule and of the surface's light atoms that it engages. A small imaginary one counts as real, and any under 50 cm⁻¹ is raised to that. Estimated vibrations come from a rule of ours, which turns a gas's rigid motions into soft vibrations and is fitted to calculated ones, so their prefactors are only typical ones. On 919 calculated states, most of them outside that fit, it misses the free energy's thermal part by 12% on average (about 13-fold in a rate at 280 °C), and by far more with bulky ligands, so it's shifted to match a like calculated state where there is one. For a bulky precursor that is bonded or reacting on an insulator's layer, that shift instead comes from fits of ours to how tightly its structure is held, made on about 4,000 calculated states. With each face left out in turn, they miss those states' thermal part by 5% on average (about threefold in a rate at 250 °C). They're less sure in the most crowded states, and at a top that is no saddle. Every site is taken to cover 0.2 nm², to match the calculated one, to ignore its neighbours and to trap each molecule that strikes it while it's empty. Desorption follows from that by detailed balance. “At once” marks a constant over kT/h, about 10¹³ s⁻¹, where this theory fails and no spread is given. A reaction's rate is how fast an unreacted site is converted for good, if that were its only reaction. A product can fall back until its by-product leaves, or until a further step uses it up, which is assumed to take a second. Only the time that a site spends unreacted is counted, so a rate can exceed that step's. A layer's group that leaves as a molecule counts as lost only once it's in the gas. An H atom that splits off an arriving molecule on a metal is assumed not to return. The rate includes the wait for a molecule, so it can't exceed the collisions, and methods that all reach that limit may still differ on the barrier. Tunnelling, other conformers and a weakly bound molecule's free gliding are left out, so the spread isn't the whole error. These are single steps on an ideal face, and not rates of growth.", "celsius": [150, 250, 350], "pressures_Pa": {"precursor": 10, "inhibitor": 100, "co-reactant": 100}}, "surfaces": {"Cu(111)": {"is": "bare Cu(111)", "work_function_eV": {"r²SCAN+rVV10": 4.93}}, "SiO₂": {"is": "amorphous SiO₂ with 4.1 OH per nm²", "note": "This is one patch of 1.5 nm² of one glass, whose sites differ from each other and from other patches'. It has strained small rings, and hollows about 5 Å deep.", "slab's_band_edges_from_the_vacuum_eV": {"r²SCAN+rVV10": {"highest_filled": -8.15, "lowest_empty": -1.93}, "HSE06-D3(BJ)": {"highest_filled": -9.09, "lowest_empty": -1.75}}}}, "precursor_on_the_clean_surfaces": {"SiO₂": {"cell": "1.45 nm², 101 atoms before the gas, 1×1 k-points and 540 eV", "whole_molecule": {"held_by": "1 hydrogen bond between its O and the face's H", "shortest_distances_Å": {"its O to the face's H": 2.02}, "bader_charge_of_the_bound_molecule_e": 0.07, "binding_energy_eV": {"r²SCAN+rVV10": -0.98, "rev-vdW-DF2": -0.83, "optB88-vdW": -1.13, "HSE06-D3(BJ)": -0.95, "ωB97M-V": -1.0, "spread": "0.30 eV (31%)"}, "vibrations": "calculated", "desorption": {"log10_prefactor_per_second_at_250_C": 17.5, "log10_rate_constant_per_second": {"r²SCAN+rVV10": [7.2, 9.2, 10.5], "rev-vdW-DF2": [9.1, 11.8], "optB88-vdW": [5.5, 7.8, 9.3], "HSE06-D3(BJ)": [7.6, 9.5, 10.8], "ωB97M-V": [7.0, 9.1, 10.4]}}}, "fastest_reaction_by_r²SCAN+rVV10_at_250_C": {"equation": "O–H* + CoCp(CO)₂ → O–Co(CO)₂* + CpH", "doubts": ["Some of these results are doubtful; see the notes after them."], "sort": "exchange of its C₅H₅ with the face's O–H", "lengths_at_its_top_Å": {"O–H, parting": 3.62, "H–C, forming": 1.1, "Co–O, forming": 2.19}, "vibrations": "calculated", "log10_prefactor_per_second_at_250_C": 13.1, "notes_on_the_results": {"doubts": ["Another proposed path, which might be lower, came to nothing in DFT."]}}, "other_reactions": [{"equation": "CoCp(CO)₂ → Co(C₅H₅)(CO)* + CO"}]}}, "inhibitor_on_the_clean_surfaces": {"Cu(111)": {"cell": "0.88 nm², 64 atoms before the gas, 4×4 k-points and 510 eV", "whole_molecule": {"held_by": "no bond or hydrogen bond, going by distances", "shortest_distances_Å": {"its N to the face's Cu": 2.36}, "its_most_stretched_bond": "Si–N, by 4%", "bader_charge_of_the_bound_molecule_e": 0.0, "binding_energy_eV": {"r²SCAN+rVV10": -0.93, "rev-vdW-DF2": -0.66, "optB88-vdW": -0.81, "spread": "0.27 eV (29%)"}, "vibrations": "calculated", "desorption": {"log10_prefactor_per_second_at_250_C": 18.0, "log10_rate_constant_per_second": {"r²SCAN+rVV10": [7.8, 9.7, 11.0], "rev-vdW-DF2": [11.0, 12.4, "at once"], "optB88-vdW": [9.2, 10.9, 12.0], "spread": [3.2, 2.7, null]}}}, "fastest_reaction_by_r²SCAN+rVV10_at_250_C": {"equation": "SiMe₃(NMe₂) → C₅H₁₄NSi* + H*, by C–H scission", "doubts": ["Some of these results are doubtful; see the notes after them."], "sort": "scission of one of its C–H bonds", "bader_charge_of_the_gas's_atoms_at_its_end_e": -0.26, "reaction_energy_eV": {"r²SCAN+rVV10": -0.37, "rev-vdW-DF2": -0.09, "optB88-vdW": -0.17, "spread": "0.28 eV (76%)"}, "vibrations": "calculated", "log10_prefactor_per_second_at_250_C": 13.2, "notes_on_the_results": {"doubts": ["By r²SCAN+rVV10 at 250 °C its H could return within a second, so its rate holds only if that H is carried off."]}}, "other_reactions": [{"equation": "SiMe₃(NMe₂) → SiMe₃* + NMe₂*", "r²SCAN+rVV10": {"reaction_energy_eV": -0.45}}]}, "SiO₂": {"cell": "1.45 nm², 101 atoms before the gas, 1×1 k-points and 540 eV", "whole_molecule": {"held_by": "1 hydrogen bond between its N and the face's H", "shortest_distances_Å": {"its N to the face's H": 1.61}, "its_most_stretched_bond": "Si–N, by 3%", "bader_charge_of_the_bound_molecule_e": 0.12, "binding_energy_eV": {"r²SCAN+rVV10": -1.08, "rev-vdW-DF2": -1.06, "optB88-vdW": -1.3, "HSE06-D3(BJ)": -1.18, "ωB97M-V": -1.06, "spread": "0.24 eV (22%)"}, "vibrations": "calculated", "desorption": {"log10_prefactor_per_second_at_250_C": 18.4, "log10_rate_constant_per_second": {"r²SCAN+rVV10": [6.5, 8.8, 10.3], "rev-vdW-DF2": [6.8, 9.0, 10.5], "optB88-vdW": [4.0, 6.7, 8.6], "HSE06-D3(BJ)": [5.4, 7.9, 9.6], "ωB97M-V": [6.9, 9.1, 10.6], "spread": [2.9, 2.4, 2.0]}}}, "fastest_reaction_by_r²SCAN+rVV10_at_250_C": {"equation": "O–H* + SiMe₃(NMe₂) → O–SiMe₃* + HNMe₂", "doubts": ["Some of these results are doubtful; see the notes after them."], "sort": "exchange of its NMe₂ with the face's O–H", "lengths_at_its_top_Å": {"O–H, parting": 2.16, "H–N, forming": 1.02, "Si–O, forming": 1.93}, "vibrations": "calculated", "log10_prefactor_per_second_at_250_C": 12.1, "notes_on_the_results": {"doubts": ["An approximate top stands in for its transition state, so its rate is rough.", "Its top is a saddle that a separate search of ours found, and wasn't converged again here."]}}}}, "inhibitor_layers": {"Cu(111)": {"form": "a layer of SiC₅H₁₄N from SiMe₃(NMe₂), held by C–Cu bonds (SiMe₃(NMe₂) → SiC₅H₁₄N* + ½ H₂)", "height_Å": 6.2, "bonds_to_the_face": {"C–Cu": {"for_each_molecule": 1.5, "mean_Å": 2.17}, "N–Cu": {"for_each_molecule": 0.2, "mean_Å": 2.19}}, "share_of_the_face_hidden_from_above": 0.98, "widest_opening_from_above_Å": 0.5, "widest_opening_with_one_missing_Å": 5.2, "energy_of_adding_the_first_eV": {"r²SCAN+rVV10": -0.1, "rev-vdW-DF2": 0.21, "optB88-vdW": 0.15, "spread": "0.31 eV (310%)"}, "notes_on_the_results": {"doubts": ["By r²SCAN+rVV10 this form wouldn't be taken up in 100 s at 100 Pa and then stay for a second, between 100 and 300 °C, so the layer may not form.", "At 200 °C, with the inhibitor at 100 Pa and what it gives off at 0.1 Pa, this layer's free energy is about 2.2 eV a cell above that of the clean face, by r²SCAN+rVV10 and a lone molecule's thermal terms. So it would fill only with more of the inhibitor, or less of that gas."]}}, "SiO₂": {"form": "a layer of SiC₃H₉ from SiMe₃(NMe₂), held by Si–O bonds, in place of some of the face's H (SiMe₃(NMe₂) + H* → SiC₃H₉* + C₂H₇N)", "molecules_in_the_cell": 4, "molecules_per_nm2": 2.8, "height_Å": 3.1, "bonds_to_the_face": {"Si–O": {"for_each_molecule": 1.0, "mean_Å": 1.67}}, "share_of_the_face_hidden_from_above": 0.79, "widest_opening_from_above_Å": 3.2, "widest_opening_with_one_missing_Å": 5.1, "face's_protons_left_in_the_cell": {"O–H": 2}, "energy_of_adding_the_first_eV": {"r²SCAN+rVV10": -1.06, "rev-vdW-DF2": -0.97, "optB88-vdW": -1.11, "ωB97M-V": -1.06}, "loss_by_heat": {"equation": "C₃H₉OSi* + H* → C₃H₁₀OSi", "doubts": ["Some of these results are doubtful; see the notes after them."], "vibrations": "calculated and estimated", "log10_rate_per_molecule_per_second": {"r²SCAN+rVV10": [-5.6, -1.4, 1.1], "rev-vdW-DF2": [-3.7, -0.4, 1.9], "optB88-vdW": [-6.0, -1.5, 1.2], "HSE06-D3(BJ)": [-7.2, -2.5, 0.2], "ωB97M-V": [-5.7, -1.7, 0.8], "spread": [3.5, 1.7]}, "notes_on_the_results": {"doubts": ["Its top has no imaginary vibration among the atoms that were moved, so it's very flat, or needs more of the face to move.", "A path with a saddle 0.28 eV lower was passed over, for its poorer product or its other stages.", "The step C₃H₉OSi* + H* → C₃H₁₀OSi uses up a cell's 2 remaining acidic H, so by itself it can take at most 2 of its 4 molecules, and only thins the layer.", "The layer is crowded, in that its weakest molecule gains 0.4 eV less than a lone one in r²SCAN+rVV10. Any one molecule's loss can relieve that, so a fast loss may only thin the layer."]}}, "loss_by_H₂": {"equation": "C₃H₉Si* + H₂ → C₃H₁₀Si + H*", "doubts": ["Some of these results are doubtful; see the notes after them."], "vibrations": "calculated", "log10_rate_per_molecule_per_second": {"rev-vdW-DF2": [-24.9, -19.4, -15.7], "optB88-vdW": [-25.6, -20.0, -16.1], "HSE06-D3(BJ)": [-25.7, -16.2], "ωB97M-V": [-27.4, -21.4, -17.4]}, "notes_on_the_results": {"doubts": ["The layer is crowded, in that its weakest molecule gains 0.4 eV less than a lone one in r²SCAN+rVV10. Any one molecule's loss can relieve that, so a fast loss may only thin the layer."]}}}}, "precursor_on_a_full_layer": {"Cu(111)": "It wasn't calculated, since this layer isn't shown to stay at any of these temperatures, by any of the methods."}, "precursor_on_a_layer_with_one_molecule_missing": {"Cu(111)": "It wasn't calculated, since this layer isn't shown to stay at any of these temperatures, by any of the methods.", "SiO₂": {"note": "These take the layer as given, though r²SCAN+rVV10 doesn't show it to stay at 350 °C.", "cell": "1.45 nm², with 137 atoms in the slab and its layer, 1×1 k-points and a cutoff of 540 eV", "whole_molecule": {"held_by": "no bond or hydrogen bond, going by distances", "shortest_distances_Å": {"its Co to an inhibitor's H": 2.93}, "height_of_its_Co_above_the_undisturbed_layer's_highest_heavy_atom_Å": 1.0, "bader_charge_of_the_bound_molecule_e": 0.01, "binding_energy_eV": {"r²SCAN+rVV10": -0.64, "optB88-vdW": -0.84, "HSE06-D3(BJ)": -0.68, "ωB97M-V": -0.69}, "vibrations": "estimated", "desorption": {"log10_prefactor_per_second_at_250_C": 17.2, "log10_rate_constant_per_second": {"r²SCAN+rVV10": [10.9, 12.1, 12.9], "rev-vdW-DF2": [11.5, 12.6, "at once"], "optB88-vdW": [8.5, 10.2, 11.3], "HSE06-D3(BJ)": [10.5, 11.8, 12.6], "ωB97M-V": [10.3, 11.7, 12.5], "spread": [3.0, 2.4, null]}}}, "other_reactions": [{"equation": "O–H* + CoCp(CO)₂ → O–Co(CO)₂* + CpH"}]}}}